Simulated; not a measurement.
{"formula": "NbV2Au2", "space_group": "I4/mmm", "property": "magnetocrystalline anisotropy and orbital moments", "method": {"name": "r²SCAN with spin–orbit coupling, in the projected form, by second variation, summed by tetrahedra", "program": "dft", "known_error": "On 20 ferromagnetic metals in our tests, given their measured structures and orders, it had the measured easy direction for 16 and the anisotropy constant within a factor of two for 10, but another order can reverse its sign. r²SCAN has no unique form for spins that can tilt. On 60 random magnets with small cells, in the DFT code but with smearing, older PAW data and coarser k-meshes, the spin–orbit part in its multicollinear form, which we trust less, differed from the projected form's by a median of 21%, and had the other sign for 6. In the projected form, second variation came within 10% of self-consistent runs for 56 of the 58 of those that had both."}, "notes": ["With so heavy an element, second variation can be a third off a self-consistent result.", "The anisotropy is for 0 K, and includes the dipolar energy. We haven't tested the orbital moments against measurements.", "The remaining notes are on the crystal's structure and ground state.", "r²SCAN can give a metal moments that are too large, or that the real one lacks, and can choose the wrong order.", "r²SCAN's large moments on V made several metals' volumes over 5% too large in our tests."], "values": {"anisotropy_constant_MJ_per_m3": 3.12, "anisotropy_energy_meV_per_magnetic_atom": 0.79, "easy_axis": "[110]", "hard_axis": "[1 −1 0]", "direction_is_clear_of_the_k_point_error": true, "orbital_moments_μB": {"spins along [110]": {"V": -0.044, "Au": 0.008}, "spins along c": {"V": -0.028, "Au": 0.004}}}, "structure": {"cell": {"a": 3.284, "c": 15.122}, "sites": [["Nb", "2a", 0, 0, 0], ["V", "4e", 0, 0, 0.4028], ["Au", "4e", 0, 0, 0.1952]], "relaxed_in": "r²SCAN", "starting_structure": "a calculated one from the Open Quantum Materials Database"}, "ground_state": {"method": "r²SCAN", "program": "dft", "energy_above_hull_meV_per_atom": 24, "magnetic_order": "antiferromagnetic"}, "notes_on_the_results": {"notes": ["In the calculated order, spins are opposed in all of the V–V pairs at 2.94 Å and in all at 3.28 Å. The real crystal's pattern can be another.", "Spin–orbit coupling is added to the collinear state by second variation. In r²SCAN the spin moments within atomic spheres are V ±1.86 μB.", "The easiest direction is [110]. Spins along c cost 0.79 meV per magnetic atom more, and along [1 −1 0], the hardest, 0.91. The barrier between the first two is K = 3.12 MJ/m³, to within about 0.27 from the k-points and how they are summed. The order has less symmetry than the crystal, and this is for the domain whose spins are reversed by the shortest step along [1 −1 1] and kept by that along [111].", "In meV per magnetic atom, the energy along c less that along [110] is made of +0.66 from spin–orbit coupling in second variation with smearing, +0.14 from removing the smearing and +0.00 from the dipolar fields between the atoms (without a sample's shape). Half the change in each element's spin–orbit energy is Nb −0.03, V −0.04, Au +0.72. That splits what two elements cause together equally between them, and would add up to the first part if second order were exact.", "Orbital moments are means over a site's atoms, projected on orthogonalised (Löwdin) atomic orbitals, in second variation, and positive where parallel to the atom's spin.", "The dipolar part is summed over the spin density of the run without spin–orbit coupling. It leaves out each atom's field on itself, taking an atom to be all the points that lie nearest to it.", "In its projected form, r²SCAN sees the spin density only along the direction that is being tested, so a tilt of the spins away from that direction has no exchange field.", "The finest k-mesh has 6,912 points. The directions' energies are summed on it by tetrahedra, which have no smearing but converge more slowly with the k-mesh. The density, the spin and orbital moments and the elements' shares have a Gaussian smearing of 0.1 eV. The PAW data and the cutoff, of 462 eV, are the defaults of the DFT code."]}, "run_times": {"this_property": ["r²SCAN single point (10 atoms, 256 k-points, spin-polarised): 23 s on 8 vCPUs (Intel Xeon).", "NumPy and SciPy, dipolar sum over the spin density: 4 s on 8 vCPUs (Intel Xeon).", "r²SCAN single point with force-theorem magnetic anisotropy, continued from the converged state, 3 runs (10 atoms, 256 k-points, spin-polarised): from 78 s to 8.7 min (6,912-point k-mesh for the non-self-consistent bands) on 8 vCPUs (Intel Xeon), summing to 14 min.", "Together these used 1.9 vCPU-hours."]}}